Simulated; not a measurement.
{"formula": "Ti2Pd9Zn", "space_group": "P4/mmm", "property": "relaxed structure and formation energy", "method": {"name": "r²SCAN", "program": "dft", "known_error": "On alloys and other crystals with few anions or none in our tests, it missed measured formation enthalpies by 0.05 eV per atom and volumes by 1.5% on average. Its competing phases and elements may have used any of our builds. Put on one zero, their energies agreed within 0.13 meV per atom in nine of ten, but about one magnetic run in fifty ended in another state."}, "notes": ["A learned potential took the relaxation's first steps, and DFT finished it. No distortion of lower symmetry was looked for, except any that an order of spins or orbitals brings, so the crystal may be unstable against one.", "The hull is built from a list of measured and predicted phases of these elements, in the same method. Most of those were relaxed by a learned potential and then loosely by DFT, which in a few left the potential's cell as it was.", "In our tests the cohesive energies of 22 transition metals missed by 0.4 eV per atom on average, and a compound carries its elements' errors in proportion.", "The states at the Fermi level are averaged over about 0.1 eV.", "A label such as Pd1 counts that element's sites, in the structure's order.", "The formation energy is relative to ω-Ti (lower in r²SCAN than its usual form), fcc Pd (ferromagnetic in r²SCAN, unlike the real metal; the moments lower that metal by about 10 meV per Pd atom) and hcp Zn.", "Our list of phases has no other structure of this formula, so none was compared."], "values": {"formation_energy_eV_per_atom": -0.574, "energy_above_hull_meV_per_atom": 3, "cohesive_energy_eV_per_atom": 4.55, "band_gap_eV": 0.0, "states_at_fermi_level_per_eV_per_atom": 0.57, "unenhanced_sommerfeld_coefficient_mJ_per_K2_per_mol_of_atoms": 1.34, "density_g_per_cm3": 10.53, "volume_Å3_per_atom": 14.71, "magnetic_order": "none", "dimensions_of_bonding": 3, "is_polar": false, "nearest_neighbours_Å": {"Ti–Pd": 2.67, "Pd–Pd": 2.73, "Pd–Zn": 2.76}, "neighbours": {"Ti": "12 Pd (4 at 2.67, 4 at 2.76 and 4 at 2.80 Å) [cuboctahedron]", "Pd1": "4 Zn at 2.76 Å and 8 Pd at 2.77 Å [cuboctahedron]", "Pd2": "8 Pd (4 at 2.73 and 4 at 2.76 Å) and 4 Ti at 2.80 Å [cuboctahedron]", "Pd3": "8 Pd (4 at 2.73 and 4 at 2.74 Å) and 4 Ti at 2.76 Å [cuboctahedron]", "Pd4": "2 Ti at 2.67 Å, 8 Pd (2 at 2.74, 4 at 2.76 and 2 at 2.77 Å) and 2 Zn at 2.77 Å [cuboctahedron]", "Zn": "12 Pd (4 at 2.76 and 8 at 2.77 Å) [cuboctahedron]"}, "shortest_distances_of_other_pairs_Å": {"Ti–Zn": 3.78, "Ti–Ti": 3.9, "Zn–Zn": 3.9}, "lowest_mixture_of_other_formulas": [{"formula": "Ti3Pd12Zn", "space_group": "P4/mmm", "share_of_atoms": 0.8, "formation_energy_eV_per_atom": -0.6, "structure_is_from": "Alexandria"}, {"formula": "TiPd5", "space_group": "Cmmm", "share_of_atoms": 0.1, "formation_energy_eV_per_atom": -0.491, "structure_is_by_analogy": true}, {"formula": "Pd2Zn", "space_group": "Pnma", "share_of_atoms": 0.1, "formation_energy_eV_per_atom": -0.48, "structure_is_from": "the Materials Project"}], "energy_above_that_mixture_meV_per_atom": 3}, "structure": {"cell": {"a": 3.902, "c": 11.592}, "sites": [["Ti", "2g", 0, 0, 0.3263], ["Pd", "1c", 0.5, 0.5, 0], ["Pd", "2e", 0, 0.5, 0.5], ["Pd", "2h", 0.5, 0.5, 0.335], ["Pd", "4i", 0, 0.5, 0.1693], ["Zn", "1a", 0, 0, 0]], "relaxed_in": "r²SCAN", "before_relaxation": {"source": "a calculated one from the Alexandria database", "space_group": "P4/mmm", "cell": {"a": 3.929, "c": 11.728}, "sites": [["Ti", "2g", 0, 0, 0.3273], ["Pd", "1c", 0.5, 0.5, 0], ["Pd", "2e", 0, 0.5, 0.5], ["Pd", "2h", 0.5, 0.5, 0.3351], ["Pd", "4i", 0, 0.5, 0.1697], ["Zn", "1a", 0, 0, 0]]}}, "notes_on_the_results": {"notes": ["The relaxed crystal is itself among the listed phases, one from Alexandria.", "No lower state came from starting with parallel or opposed spins."]}, "run_times": {"relaxation_and_ground_state": ["The learned potential PET-MAD, first guess at the structure, which DFT may not use (12 atoms): 15 s on 4 vCPUs (AMD EPYC).", "r²SCAN single point, 10 runs (12 atoms): from 9 s (200 k-points, light settings) to 25 s (486 k-points) on 4 vCPUs (AMD EPYC), summing to 2.7 min.", "r²SCAN single point, 4 runs (24 atoms, spin-polarised, light settings): from 12 s (100 k-points) to 21 s (128 k-points) on 16 vCPUs (AMD EPYC), summing to 64 s.", "r²SCAN relaxation (12 atoms, 200 k-points, 6 steps): 9 s on 16 vCPUs (AMD EPYC).", "r²SCAN single point with band energies (12 atoms, 256 k-points, bands at 126 k-points): 13 s on 16 vCPUs (AMD EPYC).", "Together these used 35 vCPU-minutes."]}}